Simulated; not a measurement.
{"material": "amorphous SiO₂/largely crystalline HfO₂ with an oxide layer of 75% W and 25% Y", "family": "dipole layers between amorphous silica and largely crystalline hafnia", "design": {"dopant": "Y", "codopant": "W", "share": 75}, "added_cations_1e14_per_cm2": {"W": 5.44, "Y": 1.81}, "method": "Learned potentials made this structure. NEP89 quenched the two films, and PET-MAD relaxed them, and then, with every mass set to 25 u, melted the middle of the stack at 5000 K, held it at 3200 K for 4.5 ps, cooled it to 1400 K in 9 ps and then to 100 K, and relaxed it. r²SCAN at 500 eV (PAW, Γ point, dipole correction) then relaxed it for up to 12 steps, towards 0.12 eV/Å. Atoms tagged 0 stayed where the potentials put them, and those tagged 2 moved as one body. The undoped stacks' and crystalline oxides' values were calculated beforehand in the DFT code, with the same PAW files. A threshold shift is the vacuum step of a blank, which is the same stack with a layer of HfO₂, less this stack's.", "check_against_measurements": "This method missed its check: for six elements, differences between mean shifts were 0.32 V off, where 0.25 was allowed and predicting no change gives 0.44. That supports a large change's direction, and not its size. The other quantities are unchecked. No measured shift was compared for W. Measured with Y alone, in other stacks: −0.14 V for 0.1 nm of its oxide, and −0.22 V for 0.7 nm (Zheng et al., IEEE Transactions on Electron Devices, 2022).", "limits": "There is no silicon channel, gate metal or fixed charge, and the layer was put at the interface by hand. The potentials have no explicit long-range electrostatics. PET-MAD's energies favour large dipoles more than r²SCAN's do, so it probably exaggerates differences between layers. The slab's free faces can set its gap. The melt's height is fixed by an assumed volume for each oxide, which the added thickness mostly repeats.", "note": "This is one small glass. Its step scatters from glass to glass by 0.6 to 1.2 V, depending on the layer, so only the mean of many is a prediction. A state's shares are as the DFT code divides it among the atoms, and another division would give other shares.", "zero_of_the_shifts": "The blank only adds HfO₂ to HfO₂, which should shift nothing, yet its vacuum step lies 0.26 ± 0.05 V from that of the stack with no layer, for an unknown cause. So the zero of these shifts is unsure by about that much, and those from the blank were mostly more negative than the measured ones. This layer's mean shift is negative from the blank and positive from the stack with no layer, so the calculation doesn't show which way it moves a threshold.", "threshold_shift_of_all_cells_V": {"mean": -0.235, "standard_error": 0.076, "cells": 127, "mean_from_the_stack_with_no_layer": 0.027}, "r2SCAN": {"vacuum_step_hafnia_less_silica_eV": -1.695, "slab_gap_eV": 3.185, "highest_filled_state_shares": {"Si": 0.0, "O": 0.94, "Hf": 0.05, "W": 0.0, "Y": 0.0}, "lowest_empty_state_shares": {"Si": 0.0, "O": 0.39, "Hf": 0.06, "W": 0.55, "Y": 0.0}, "threshold_shift_V": 0.844, "largest_force_left_eV_per_angstrom": 0.114, "dopants": {"W": {"effective_coordination_number": 4.21, "oxygen_bond_angstrom": 1.813, "share_of_its_oxygens_on_Si": 0.08, "share_of_its_oxygens_on_Hf": 0.58}, "Y": {"effective_coordination_number": 5.23, "oxygen_bond_angstrom": 2.253, "share_of_its_oxygens_on_Si": 0.27, "share_of_its_oxygens_on_Hf": 0.36}}, "Si_O_Si_bridges": 46, "oxygens_on_one_Si": 4, "O_O_bonds": 0}, "structure_from_the_learned_potentials": {"cell_angstrom": [10.5, 10.5, 30.0], "elements": "Si O Si O O O O O O Si O O O O Si Si O Si O Si O O O O Si O Si Si O O Si O O Si Si Si O O O Si O Si O O O Si Si Si Si O O O O O O O O O O O Si Si O O Si O O Si O O O O O O O Hf Hf O O Hf O O O Hf O O Hf O Hf O O Hf O Hf O O Hf Hf O O Hf O O Hf O O O O Hf Hf Hf O O O O O Hf O Hf O O O O O O O O Hf Hf O O O Hf Hf Hf O O O O O O Hf Hf O O O O W Y W W O O O O O O O O O Y O O W O O O O W O O W O", "tags": "00010100001101010001111001111001111101100101001000011001000111011110001111212111112121212121211111221211212122221112212222211211122122121222122211111111111111111111111111111", "positions_angstrom": [[9.522, 5.212, 6.287], [1.116, 10.161, 7.497], [8.882, 2.516, 6.28], [1.876, 9.791, 11.597], [2.77, 6.05, 5.454], [8.242, 3.145, 12.243], [8.828, 3.955, 5.503], [6.67, 3.954, 8.853], [2.35, 8.626, 5.572], [1.227, 9.735, 5.908], [10.408, 7.996, 12.302], [9.676, 5.456, 12.297], [7.623, 1.512, 6.013], [4.527, 8.232, 9.984], [9.323, 7.994, 6.226], [3.36, 4.428, 9.028], [2.025, 3.406, 5.192], [4.542, 7.228, 8.737], [2.175, 1.933, 7.242], [2.97, 0.308, 10.928], [8.283, 1.05, 10.657], [0.788, 1.8, 9.433], [2.563, 1.822, 11.368], [5.944, 7.46, 7.919], [6.15, 8.318, 6.539], [4.477, 10.373, 11.36], [8.935, 6.852, 11.82], [10.077, 8.023, 9.33], [2.854, 0.26, 9.303], [8.635, 5.38, 7.654], [1.447, 2.0, 5.785], [6.832, 9.483, 10.271], [6.071, 2.326, 10.786], [6.702, 7.082, 12.938], [9.429, 4.03, 11.568], [1.447, 2.749, 10.613], [1.71, 0.561, 5.064], [4.224, 3.092, 9.225], [5.673, 8.239, 12.385], [3.375, 7.465, 6.022], [9.518, 6.581, 5.444], [7.35, 1.925, 11.672], [7.717, 8.217, 6.119], [4.228, 5.756, 9.376], [3.365, 7.484, 7.648], [2.111, 4.739, 6.168], [1.314, 8.275, 11.522], [8.258, 4.146, 8.63], [6.875, 0.624, 7.179], [3.033, 4.495, 7.464], [9.944, 7.774, 7.732], [6.284, 6.343, 14.279], [0.302, 3.18, 11.647], [5.924, 9.937, 6.631], [8.842, 2.826, 7.878], [9.571, 9.503, 9.779], [4.935, 7.755, 5.567], [0.576, 4.932, 6.666], [10.242, 9.147, 5.538], [1.096, 7.863, 9.954], [8.155, 10.258, 9.676], [5.756, 2.697, 9.255], [5.98, 1.523, 8.171], [9.133, 7.053, 10.204], [5.427, 9.09, 11.016], [9.038, 4.251, 10.019], [8.233, 7.774, 13.14], [1.67, 0.915, 8.395], [10.326, 1.927, 5.908], [8.086, 10.448, 8.024], [2.072, 4.13, 9.978], [2.453, 7.433, 12.415], [3.584, 4.125, 20.257], [7.009, 2.161, 15.776], [1.459, 4.7, 24.931], [8.096, 2.435, 17.498], [8.464, 6.145, 23.401], [2.844, 6.078, 18.946], [5.339, 9.35, 21.114], [1.449, 9.897, 19.1], [4.99, 6.966, 16.877], [2.1, 3.89, 17.798], [6.707, 2.309, 22.925], [9.949, 8.273, 20.945], [1.452, 2.257, 24.868], [0.548, 10.423, 15.253], [3.208, 3.552, 24.507], [9.209, 7.575, 19.2], [6.709, 3.559, 24.512], [6.734, 1.738, 18.981], [4.962, 9.951, 24.928], [3.122, 2.206, 20.742], [10.206, 7.552, 22.91], [3.584, 8.346, 20.943], [8.344, 1.209, 21.334], [1.257, 3.198, 20.266], [8.397, 5.344, 19.505], [5.363, 0.166, 19.426], [6.712, 10.279, 23.114], [8.465, 9.957, 24.925], [6.944, 2.64, 20.839], [3.212, 5.023, 23.116], [6.77, 6.603, 18.978], [6.842, 7.958, 20.748], [10.208, 10.278, 23.104], [3.338, 10.236, 19.895], [3.207, 2.302, 22.92], [8.28, 9.039, 21.479], [4.962, 0.894, 23.405], [10.212, 8.806, 24.494], [1.46, 0.891, 23.393], [10.201, 2.306, 22.914], [4.984, 4.417, 17.607], [1.443, 5.862, 21.261], [1.584, 8.404, 20.542], [8.46, 2.264, 24.877], [4.962, 6.142, 23.404], [5.077, 1.499, 21.134], [3.213, 8.804, 24.498], [6.722, 7.557, 22.919], [3.216, 7.551, 22.915], [3.214, 10.275, 23.107], [4.956, 4.703, 24.936], [10.486, 5.283, 19.043], [4.425, 7.929, 19.084], [1.461, 7.509, 24.863], [7.985, 4.44, 17.606], [10.099, 1.786, 20.565], [8.467, 8.891, 17.843], [8.472, 7.513, 24.876], [6.711, 5.03, 23.122], [8.402, 6.392, 21.274], [8.46, 0.898, 23.399], [1.461, 6.137, 23.397], [4.899, 5.646, 19.385], [4.955, 2.26, 24.881], [6.39, 4.434, 20.167], [4.967, 7.51, 24.874], [8.461, 4.708, 24.932], [10.211, 5.024, 23.111], [4.934, 6.663, 21.212], [6.717, 8.807, 24.504], [10.207, 3.553, 24.503], [1.463, 9.951, 24.918], [10.236, 10.148, 20.135], [1.503, 1.032, 21.259], [3.224, 5.668, 14.606], [2.635, 7.221, 14.267], [6.814, 5.994, 16.325], [0.006, 0.762, 16.704], [4.035, 8.447, 17.259], [8.781, 3.525, 20.381], [3.694, 2.458, 15.908], [6.688, 1.218, 12.993], [9.62, 1.694, 18.609], [8.802, 0.053, 14.053], [4.832, 10.024, 17.447], [3.529, 8.425, 15.329], [1.518, 0.99, 17.729], [6.932, 9.379, 19.086], [9.713, 8.624, 14.54], [7.305, 6.25, 11.679], [6.266, 9.862, 15.088], [3.668, 3.142, 17.465], [8.471, 0.211, 16.696], [2.309, 8.579, 17.709], [10.393, 9.51, 17.655], [9.809, 2.343, 16.182], [1.616, 4.984, 19.714], [8.296, 7.705, 16.274], [0.993, 7.284, 14.888], [7.266, 0.684, 14.684], [3.973, 1.872, 18.776]]}, "structure_after_r2SCAN": {"cell_angstrom": [10.5, 10.5, 30.0], "elements": "Si O Si O O O O O O Si O O O O Si Si O Si O Si O O O O Si O Si Si O O Si O O Si Si Si O O O Si O Si O O O Si Si Si Si O O O O O O O O O O O Si Si O O Si O O Si O O O O O O O Hf Hf O O Hf O O O Hf O O Hf O Hf O O Hf O Hf O O Hf Hf O O Hf O O Hf O O O O Hf Hf Hf O O O O O Hf O Hf O O O O O O O O Hf Hf O O O Hf Hf Hf O O O O O O Hf Hf O O O O W Y W W O O O O O O O O O Y O O W O O O O W O O W O", "tags": "00010100001101010001111001111001111101100101001000011001000111011110001111212111112121212121211111221211212122221112212222211211122122121222122211111111111111111111111111111", "positions_angstrom": [[9.522, 5.212, 6.287], [1.116, 10.161, 7.497], [8.882, 2.516, 6.28], [1.971, 9.737, 11.579], [2.77, 6.05, 5.454], [8.243, 3.099, 12.254], [8.828, 3.955, 5.503], [6.67, 3.954, 8.853], [2.35, 8.626, 5.572], [1.227, 9.735, 5.908], [10.561, 7.907, 12.199], [9.656, 5.399, 12.287], [7.623, 1.512, 6.013], [4.521, 8.263, 9.955], [9.323, 7.994, 6.226], [3.357, 4.428, 9.028], [2.025, 3.406, 5.192], [4.542, 7.228, 8.737], [2.175, 1.933, 7.242], [3.009, 0.31, 10.911], [8.309, 1.069, 10.597], [0.788, 1.788, 9.439], [2.571, 1.808, 11.371], [5.944, 7.46, 7.919], [6.15, 8.318, 6.539], [4.527, 10.407, 11.322], [8.952, 6.76, 11.699], [10.137, 8.031, 9.302], [2.87, 0.274, 9.289], [8.635, 5.38, 7.654], [1.447, 2.0, 5.785], [6.86, 9.483, 10.234], [6.08, 2.327, 10.777], [6.758, 7.075, 12.77], [9.433, 3.966, 11.564], [1.457, 2.734, 10.616], [1.71, 0.561, 5.064], [4.225, 3.096, 9.22], [5.713, 8.241, 12.306], [3.375, 7.465, 6.022], [9.518, 6.581, 5.444], [7.36, 1.894, 11.633], [7.717, 8.217, 6.119], [4.221, 5.761, 9.382], [3.365, 7.484, 7.648], [2.111, 4.739, 6.168], [1.444, 8.219, 11.411], [8.258, 4.146, 8.63], [6.875, 0.624, 7.179], [3.033, 4.495, 7.464], [9.944, 7.774, 7.732], [6.366, 6.28, 14.075], [0.314, 3.142, 11.664], [5.924, 9.937, 6.631], [8.842, 2.826, 7.878], [9.586, 9.477, 9.795], [4.935, 7.755, 5.567], [0.576, 4.932, 6.666], [10.242, 9.147, 5.538], [1.181, 7.891, 9.838], [8.185, 10.254, 9.658], [5.756, 2.7, 9.249], [5.98, 1.523, 8.171], [9.251, 6.976, 10.124], [5.45, 9.118, 10.962], [9.044, 4.207, 10.022], [8.311, 7.736, 12.954], [1.67, 0.915, 8.395], [10.326, 1.927, 5.908], [8.086, 10.448, 8.024], [2.07, 4.117, 9.979], [2.603, 7.304, 12.189], [3.886, 4.066, 19.84], [7.233, 2.031, 15.552], [1.784, 4.649, 24.532], [8.415, 2.394, 17.152], [8.789, 6.094, 23.002], [3.147, 5.999, 18.483], [5.665, 9.313, 20.74], [1.776, 9.863, 18.728], [5.25, 6.848, 16.637], [2.419, 3.807, 17.381], [7.032, 2.258, 22.526], [10.279, 8.222, 20.558], [1.778, 2.206, 24.469], [0.825, 10.352, 14.865], [3.533, 3.502, 24.108], [9.53, 7.51, 18.831], [7.034, 3.508, 24.112], [7.058, 1.663, 18.611], [5.287, 9.9, 24.528], [3.441, 2.145, 20.332], [10.531, 7.501, 22.511], [3.902, 8.328, 20.589], [8.667, 1.169, 20.943], [1.573, 3.122, 19.831], [8.723, 5.288, 19.116], [5.678, 0.111, 19.037], [7.037, 10.228, 22.715], [8.79, 9.906, 24.526], [7.251, 2.594, 20.446], [3.537, 4.972, 22.716], [7.089, 6.545, 18.584], [7.157, 7.903, 20.363], [10.534, 10.228, 22.705], [3.649, 10.226, 19.546], [3.532, 2.251, 22.52], [8.602, 8.976, 21.088], [5.287, 0.843, 23.006], [10.537, 8.755, 24.094], [1.785, 0.84, 22.994], [10.526, 2.255, 22.515], [5.323, 4.323, 17.221], [1.768, 5.788, 20.844], [1.909, 8.364, 20.157], [8.785, 2.213, 24.478], [5.287, 6.091, 23.005], [5.4, 1.458, 20.746], [3.539, 8.754, 24.098], [7.047, 7.506, 22.52], [3.541, 7.5, 22.516], [3.539, 10.224, 22.708], [5.281, 4.652, 24.536], [10.808, 5.218, 18.615], [4.691, 7.881, 18.753], [1.787, 7.458, 24.464], [8.313, 4.38, 17.234], [10.414, 1.726, 20.16], [8.778, 8.828, 17.497], [8.797, 7.462, 24.477], [7.036, 4.979, 22.723], [8.726, 6.323, 20.885], [8.785, 0.847, 23.0], [1.786, 6.086, 22.998], [5.201, 5.605, 18.972], [5.28, 2.209, 24.482], [6.705, 4.384, 19.777], [5.292, 7.459, 24.475], [8.786, 4.657, 24.533], [10.536, 4.973, 22.712], [5.252, 6.606, 20.821], [7.042, 8.756, 24.104], [10.533, 3.502, 24.104], [1.788, 9.9, 24.519], [10.552, 10.091, 19.756], [1.817, 0.98, 20.867], [3.36, 5.492, 14.37], [2.817, 7.062, 14.028], [7.091, 5.917, 16.035], [0.325, 0.702, 16.32], [4.308, 8.367, 16.898], [9.092, 3.444, 19.928], [4.024, 2.364, 15.501], [6.742, 1.083, 12.9], [9.95, 1.583, 18.2], [8.986, -0.041, 13.698], [5.083, 9.952, 17.102], [3.807, 8.279, 14.998], [1.856, 0.923, 17.317], [7.23, 9.305, 18.703], [9.929, 8.551, 14.286], [7.32, 6.233, 11.502], [6.579, 9.629, 14.93], [3.991, 3.064, 17.05], [8.777, 0.116, 16.307], [2.592, 8.51, 17.369], [10.701, 9.467, 17.289], [10.091, 2.262, 15.782], [1.939, 4.915, 19.284], [8.582, 7.619, 15.97], [1.211, 7.194, 14.717], [7.502, 0.509, 14.506], [4.309, 1.813, 18.378]]}, "run_times": ["melt and quench of 2 cells with the learned potential PET-MAD, 64 runs (173 atoms): 2,105 to 6,368 s each on 4 vCPUs (AMD EPYC, Intel Xeon).", "r²SCAN relaxation, 128 runs (173 atoms): 142 to 796 s each on 16 vCPUs (AMD EPYC, Intel Xeon).", "HSE06 single point, 4 runs (173 atoms): 520 to 941 s each on 16 vCPUs (AMD EPYC, Intel Xeon)."]}